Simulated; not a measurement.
{"formula": "BaMgRhGa2", "space_group": "P4/mmm", "property": "magnetic moments under pressure", "method": {"name": "r²SCAN, from cells of slightly less and more volume with the shape and atoms relaxed, at 0 K", "program": "dft", "known_error": "In our tests of r²SCAN on three strongly magnetic metals, the net moment's fall with pressure was within 12% of the measured one in two of them, but three times too small in YFe₂, and in 29 crystals whose d ln m/d ln V was 1 or more, another meta-GGA found no magnetic order in half, and typically differed by a factor of two in the rest."}, "caution": "The crystal's structure or ground state is in some doubt; see the notes after the results.", "values": {"log_moment_slope_with_log_volume": 3.76, "hydrostatic_bulk_modulus_GPa": 64.9}, "structure": {"cell": {"a": 4.853, "c": 4.994}, "sites": [["Ba", "1a", 0, 0, 0], ["Mg", "1c", 0.5, 0.5, 0], ["Rh", "1d", 0.5, 0.5, 0.5], ["Ga", "2e", 0, 0.5, 0.5]], "relaxed_in": "r²SCAN", "starting_structure": "a calculated one from the Alexandria database"}, "ground_state": {"method": "r²SCAN", "program": "dft", "energy_above_hull_meV_per_atom": 45, "magnetic_order": "ferromagnetic"}, "notes_on_the_results": {"notes": ["With 2% less and more volume (steps of 0.02 in ln V), and the shape and atoms relaxed, in the same magnetic order, the pressure changes by +1.36 and −1.24 GPa, which is a bulk modulus of 64.9 GPa. Each 1% of volume changes a by 0.30% and c by 0.39%.", "The integral of the spin density's size, which is 0.12 μB per atom, changes by −7.93% when squeezed and by +7.12% when stretched, so d ln m/d ln V is 3.76. The net moment changes by −0.038 and +0.034 μB per formula unit.", "The remaining notes are on the crystal's structure and ground state.", "DFT often gives a metal weak moments that the real one lacks, so this one's may not be real."]}, "run_times": {"this_property": ["r²SCAN relaxation in a fixed cell, 5 runs (5 atoms, 686 k-points, spin-polarised, 1 step): 4 to 11 s each on 16 vCPUs (AMD EPYC), summing to 44 s."]}}